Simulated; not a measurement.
{"film": "amorphous In–Ga–Zn oxide (In:Ga:Zn = 10:1:1)", "defect": "an oxygen vacancy", "method": "Plane-wave PAW DFT in VASP 6.6.1, with the potentials In_d, Ga_d_GW, Zn, O and H, at 450 eV, in a periodic amorphous cell of about 72 metal atoms, made self-consistent at the one k-point (¼, ¼, ¼). Each run begins with a rough one in PBEsol, which in a charged cell gives a BRMIX warning, as it starts from neutral atoms. Every run is a single point at a structure that r²SCAN relaxed in our DFT code, in a cell that a learned potential had quenched. A defect's structure is a minimum from a search about one site. It needn't be the lowest there, nor its charge the stable one. The cell has one defect for about 100 O, and a uniform background cancels any charge. Its O are matched to the perfect film's by the least movement, which also names any vacant site, and a distance from the defect is from the nearest of that site and its H. r²SCAN and LAK are meta-GGAs, and HSE06 is a screened hybrid. A quadrupole coupling, as NMR sees it, is C_Q = eQV_zz/h, where V_zz is the largest principal value in size of the electric field gradient at the nucleus, with the atoms at rest and no spin. η is that tensor's asymmetry, from 0 to 1, and near 1 the sign of C_Q means little. Q is 2.85783 for ²H, −25.58 for ¹⁷O, 772 for ¹¹⁵In, 107 for ⁷¹Ga and 122 for ⁶⁷Zn, in mb (Pyykkö, Mol. Phys. 116, 1328, 2018), the last good to 8%. The cores are frozen, so their polarisation is left out. The atoms described are any H, any hydroxyl's O, the nearest metal to any H on metal and, where electrons are trapped, the nearby metal or pair of metals whose spheres gain most s electrons in r²SCAN. Beside an H, those must also match the metals that hold the electrons in our DFT code. If that leaves no O or no metal, the most changed one is added, which is that within 4 Å whose 1s level the defect moves most, up or down. In, Ga and Zn count as bonded to O within 2.65, 2.35 and 2.5 Å, and to H within 2.45, 2.2 and 2.25, and H to O within 1.3.", "film's_making": "The film is modelled by 7 cubic, periodic and stoichiometric cells of 177 atoms, with no surface and no hydrogen of their own. A learned potential cooled each from a melt, at 30 K/ps from 1,900 to 700 K, at no pressure. Most compositions were cooled more slowly, but those like this one then tend to crystallise. 1 more of this film's cells was dropped for beginning to crystallise. r²SCAN relaxed the cells to zero pressure, though a cube keeps a shear stress of about 1 GPa, and aged them: it put a vacancy (neutral, and +2) or a proton at each O, or a hydride beside each metal atom, relaxed, undid that and relaxed again, and kept any form that was over 0.04 eV lower with no O–O or metal–metal bond. A wider search can still find lower ones. A sputtered or ALD film isn't made so, and its structure may differ.", "known_errors": "Against PySCF's r²SCAN with all electrons in 11 small molecules, the gradients at In, Ga and Zn were on average 10 to 12% too small with the usual potentials, and 2 to 4% with semicore ones, which free the next s and p shells. With either they were about 4% too small at O, and 3% too large at H. In four cells of amorphous InGaZnO₄, semicore potentials raised In's by 10%, Ga's by 9% and Zn's by 4%. No value here is corrected for that. In five defects' cells with the usual potentials, a cutoff of 600 eV or four k-points moved an element's in r²SCAN by under 1% on average. No larger cell was tried, and no second code has repeated a film.", "lab_check": "Against seven measured couplings of Zn, Ga and O in crystalline oxides and hydroxides, r²SCAN's median miss was 20%, which misses our bar of 15%, LAK's 20% and HSE06's 18%. r²SCAN's were 20 to 26% too small at three Ga, 43% at the one Zn, and up to 17% too large at three O. With semicore potentials, which we tried afterwards, its median miss was 18%. We found none at In or H, or in a film.", "series": "Quadrupole couplings: oxygen vacancies in amorphous In–Ga–Zn oxide (In:Ga:Zn = 10:1:1)", "cell": {"name": "cell 2, site 94", "atoms_with_no_defect": "In60 Ga6 Zn6 O105", "side_Å": 13.31, "film's_density_g/cm³": 6.57}, "charge": "+2", "metals_about_the_vacant_site_in_the_perfect_film": "In3", "atoms_within_4_Å_of_the_defect_or_described_below,_by_their_numbers_in_this_cell,_xyz_in_Å": "the vacant site: 0.00 0.00 0.00; In 40: -1.35 0.84 0.46; O 175: 0.44 0.55 1.60; O 84: -0.44 0.84 -1.50; In 24: 0.82 -0.89 -1.91; In 13: 0.84 -1.47 1.69; O 160: -1.53 -1.32 1.36; O 102: 2.33 0.56 -1.40; O 87: 0.64 -2.91 0.24; O 143: -0.95 -2.07 -1.96; In 58: 1.16 2.36 -1.60; O 114: -3.05 0.13 -0.73; In 47: -1.42 -3.03 0.11; O 86: -0.96 3.02 1.22; In 30: 1.18 2.39 2.14; In 50: -2.25 -0.34 -2.59; O 167: 2.89 -1.46 1.46; O 149: -2.88 1.18 1.89; O 113: 1.51 3.36 0.24; O 163: 2.42 -2.17 -1.81; In 21: 3.67 -1.05 -0.56", "about_this_form": ["The film doesn't go back once this defect is undone, so its changes include a lasting rearrangement."], "nuclei": [{"nucleus": "¹⁷O of atom 84", "is": "the most changed O within 4 Å", "neighbours_(and_how_many_O_each_metal_has)": "In at 2.16 Å (6 O), In at 2.19 Å (5 O), In at 2.21 Å (5 O), In at 2.41 Å (6 O)", "from_the_defect_Å": 1.77, "in_the_perfect_film": "In at 2.10 Å (5 O), In at 2.10 Å (5 O), In at 2.19 Å (6 O)", "moved_from_there_Å": 1.67, "in_the_perfect_film_in_r²SCAN": {"C_Q_MHz": 4.01, "η": 0.38}, "C_Q_MHz": {"r²SCAN": 2.67, "LAK": 2.51, "HSE06": 2.8}, "η": {"r²SCAN": 0.73, "LAK": 0.78, "HSE06": 0.71}}, {"nucleus": "¹¹⁵In of atom 13", "is": "the most changed metal within 4 Å", "neighbours": "O at 2.06, 2.06, 2.06, 2.10 and 2.40 Å; nearest metal In at 3.17 Å", "from_the_defect_Å": 2.39, "in_the_perfect_film": "O at 2.10, 2.15, 2.16, 2.18, 2.23 and 2.32 Å; nearest metal In at 3.13 Å", "moved_from_there_Å": 0.28, "in_the_perfect_film_in_r²SCAN": {"C_Q_MHz": -162, "η": 0.57}, "C_Q_MHz": {"r²SCAN": -132, "LAK": -132, "HSE06": -140}, "η": {"r²SCAN": 0.65, "LAK": 0.65, "HSE06": 0.62}}], "other_atoms_within_4_Å": {"columns": "the atom (and its neighbours), its distance from the defect in Å, C_Q in MHz in the perfect film in r²SCAN, the same here in r²SCAN, LAK and HSE06, and η here in r²SCAN", "rows": ["In 40 (6 O, was 5 O) 1.65 -125 265 261 277 0.16", "O 175 (In3) 1.75 5.32 5.11 4.61 5.47 0.49", "In 24 (5 O) 2.26 214 235 233 250 0.48", "O 160 (In5, was In4) 2.43 3.47 -1.43 -1.29 -1.53 0.76", "O 102 (In4) 2.77 -2.74 -2.51 -2.33 -2.64 0.28", "O 87 (In3) 2.99 3.26 3.67 3.38 3.92 0.88", "O 143 (In4) 3.01 -2.54 2.63 2.53 2.70 0.91", "In 58 (5 O) 3.08 139 279 275 294 0.32", "O 114 (In3) 3.14 3.71 3.93 3.61 4.17 0.31", "In 47 (6 O, was 5 O) 3.35 -270 -267 -267 -281 0.90", "O 86 (In3Ga) 3.40 -2.03 -2.27 -2.10 -2.40 0.89", "In 30 (5 O) 3.42 132 132 131 139 0.88", "In 50 (6 O, was 4 O) 3.44 259 -264 -262 -280 0.81", "O 167 (In4) 3.55 -1.03 0.69 0.65 0.76 0.33", "O 149 (In2Ga) 3.65 5.51 4.89 4.44 5.20 0.91", "O 113 (In4) 3.69 1.62 2.10 1.95 2.22 0.95", "O 163 (In3) 3.72 4.99 5.30 4.89 5.60 0.38", "In 21 (6 O) 3.86 205 -172 -170 -183 0.99"]}, "run_times": ["r²SCAN ground state, with core levels and field gradients, in VASP, 2 runs (176 to 177 atoms): 630 to 818 s each on 16 vCPUs (AMD EPYC, Intel Xeon).", "LAK ground state, with core levels and field gradients, in VASP (176 atoms): 927 s on 16 vCPUs (AMD EPYC).", "HSE06 ground state, with core levels and field gradients, in VASP (176 atoms): 3,056 s on 16 vCPUs (AMD EPYC)."]}